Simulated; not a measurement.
{"series": "H that takes the H off one passivated site (at H102, a dangling bond on Ge, backed by two Ge and one O) in a stack of Al₂O₃ on Ge(001), by that H", "what_changes": "that H", "about": "These values are gathered from the members' own records, and the series may have further members that aren't given here. A pair of members is compared in the methods that have both. The methods disagree on it if two put it in opposite orders, each by more than any stated margin, and it's otherwise too close to tell if one is within that margin. Signs are counted likewise. A percentage is null where the mean size is within the margin. Agreement between methods doesn't show that they're right.", "quantities": [{"quantity": "the barrier from the start, in eV", "methods_and_checks": ["Plane-wave PAW DFT, with waves that fade out about a cutoff of 510 eV and end at 561, the one k-point (¼, ¼, ¼) and 0.01 eV of Gaussian smearing. A learned potential proposed each route, and r²SCAN and HSE06 each relaxed its ends and its elastic band, unless a member's note says otherwise. The other hybrids are single points on HSE06's path, and the other functionals on r²SCAN's. Each member has its own lowest route, so the partner atoms can differ, as well as what the series changes. A route has a start and an end. Each is this route's own local minimum, with the reactants or the products side by side, and their lowest form can lie well under it. A site alone was relaxed once from the clean stack's structure, with no search for lower forms. Against 10 measured activation energies of H₂'s reaction with dangling bonds and of the H's loss, with zero-point terms, HSE06 was 0.35 eV off on average (16% of their size). That missed our marks, but beat predicting no change between like cases. The others' mean misses were: HISS 0.36 eV (17%), r²SCAN 0.39 eV (18%). At the Si and Ge of a channel, its barriers counted from H₂ in the gas were on average 0.33 eV too low (21%), and its energies to free an H atom 0.48 eV too high (18%). Some of the measured barriers count from H₂ dissolved in the oxide, which could move that first error by 0.1 eV (6%) either way. Those are all in Si, SiGe, SiC or SiO₂, and no other material's, passivant's or step's energy was checked. For Al₂O₃ on Ge(001), the HSE06 barrier for holes from Ge into amorphous Al₂O₃, as a mean over its interfaces, is 0.90 eV (28%) under one laboratory's measurement. "], "members": [{"member": "H in a bond of the channel, with the charge +1", "note": "The step is Ge–H + H in a bond of the channel → bare Ge + H₂, in a cell of charge +1. In HSE06 the step between the relaxed ends differs from its name, as Ge86–Ge94 also breaks. The two paths differ in whether Ge86–Ge94 changes, so some of the functionals' spread may come from that.", "HSE06": 0.92, "HISS": 1.07, "r²SCAN": 0.9}, {"member": "H in a bond of the channel, with the charge −1", "note": "The step is Ge–H + H in a bond of the channel → bare Ge + H₂, in a cell of charge −1. In r²SCAN another route's start, with the reactants placed otherwise, lies 0.13 eV under this one's, so the barrier from there is that much higher.", "HSE06": 0.57, "HISS": 0.72, "r²SCAN": 0.51}, {"member": "a proton on an anion", "note": "The step is Ge–H + H on an anion → bare Ge + H₂, in a cell of charge +1. In HSE06 the step between the relaxed ends differs from its name, as Ge86–Ge94 also breaks. The two paths differ in whether Ge86–Ge94 changes, so some of the functionals' spread may come from that.", "HSE06": 1.8, "HISS": 2.09, "r²SCAN": 1.66}], "agreement": {"margin": 0.05, "all methods": {"on_each_member's_sign": {"agree": 3, "disagree": 0}, "on_each_pair's_order": {"agree": 3, "disagree": 0}}, "HISS against HSE06": {"on_each_member's_sign": {"agree": 3, "disagree": 0}, "on_each_pair's_order": {"agree": 3, "disagree": 0}, "mean_difference": 0.197, "mean_absolute_difference_as_percent_of_the_mean_size": 17.9, "mean_absolute_difference_in_changes_between_members_as_percent_of_their_mean_size": 11.4}, "r²SCAN against HSE06": {"on_each_member's_sign": {"agree": 3, "disagree": 0}, "on_each_pair's_order": {"agree": 3, "disagree": 0}, "mean_difference": -0.0733, "mean_absolute_difference_as_percent_of_the_mean_size": 6.7, "mean_absolute_difference_in_changes_between_members_as_percent_of_their_mean_size": 9.8}}}]}